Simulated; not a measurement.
{"formula": "BeO", "space_group": "P6_3/m", "property": "refractive index and optical absorption", "method": {"name": "r²SCAN by independent particles, moved to HSE06's gap, without excitons, local fields, phonons or spin–orbit coupling", "program": "dft", "known_error": "In our tests on 54 crystals with direct gaps over 1.2 eV, it missed the refractive index measured below the gap by 3% on average, while Abbe numbers were about a quarter too high, and absorption near the edge was often only half the measured."}, "notes": ["The onsets rest on HSE06's gap, which is too narrow in such oxides, and leave out excitons, which lower a real edge and so take back some of that error: little of it in MgO, and more than all of it in cubic Li₂O.", "The remaining notes are on the crystal's structure and ground state.", "The gap in r²SCAN is typically 20 to 30% too narrow, by our tests."], "caution": "The crystal's structure or ground state is in some doubt; see the notes after the results.", "structure": {"cell": {"a": 6.389, "c": 2.746}, "sites": [["Be", "6h", 0.0667, 0.4051, 0.25], ["O", "6h", 0.0907, 0.6866, 0.25]], "relaxed_in": "r²SCAN", "starting_structure": "a calculated one from the Alexandria database"}, "values": {"refractive_index_at_long_wavelengths": 1.6, "electronic_permittivity": 2.55, "refractive_index_at_589_nm": 1.6, "refractive_index_at_589_nm_by_polarisation": {"across c": 1.6, "along c": 1.61}, "birefringence_at_long_wavelengths": 0.001, "birefringence_at_589_nm": 0.001, "abbe_number": 99, "onset_of_direct_absorption_at_1_per_μm_eV": 8.4, "onset_above_band_gap_eV": 0.09, "onset_of_direct_absorption_at_10_per_μm_eV": 8.79, "direct_absorption_at_589_nm_per_μm": 0, "efficiency_of_an_ideal_solar_cell_0.5_μm_thick_by_direct_absorption_percent": 0.0}, "measured": ["Measured on BeO (P63mc): electronic permittivity 2.9 (from n squared).", "Measured on BeO (P63mc): electronic permittivity 3 (optical dielectric constant).", "Measured on BeO (P63mc): electronic permittivity 2.93 (infrared Lorentz oscillator parameter).", "Measured on BeO (hexagonal, P63mc): refractive index 1.72 (at 589 nm).", "Measured on BeO (bromellite, P63mc): refractive index 1.709 (in the basal plane, electronic long-wavelength limit, extrapolated from dispersion).", "Measured on BeO (bromellite (β, hexagonal), P63mc): refractive index 1.733 (at 589 nm, along c).", "Measured on BeO (bromellite (wurtzite type), P63mc): refractive index 1.719 (at 589 nm).", "Measured on BeO (bromellite (β, hexagonal), P63mc): refractive index 1.719 (at 589 nm, in the basal plane).", "Measured on BeO (P63mc): refractive index 1.733 (single crystal, at 589 nm, along c, 298 K).", "Measured on BeO (hexagonal, P63mc): refractive index 1.719 (293 K).", "Measured on BeO (hexagonal, P63mc): refractive index 1.719 (at 589 nm, in the basal plane, 298 K).", "Measured on BeO (bromellite, P63mc): size of the birefringence 0.015 (at 589 nm).", "Measured on BeO (P63mc): size of the birefringence 0.014 (single crystal)."], "ground_state": {"method": "r²SCAN", "program": "dft", "energy_above_hull_meV_per_atom": 72, "magnetic_order": "none"}, "notes_on_the_results": {"notes": ["Every transition is moved up by 1.21 eV, which makes the least direct gap 8.34 eV, as in HSE06. The band gap in HSE06 is 8.31 eV, and without phonons nothing is absorbed between the two.", "The transition across r²SCAN's least direct gap, at Γ, is allowed: its Kane energy 2|p|²/m is 2.31 eV, as a mean over polarisations (0.00 across c and 6.9 along c).", "Some polarisation reaches 1 per μm at 8.35 eV, and at 8.59 eV all of them do, a spread of 0.24 eV. By axis, it is first reached at 8.59 eV across c and 8.35 eV along c.", "Up to 15 eV, the mean ε₂, smoothed, has peaks of 0.76 at 9.3 eV, 1.4 at 11.3 eV and 4.1 at 13.9 eV.", "The remaining notes are on the crystal's structure and ground state.", "The crystal lies 72 meV per atom above another structure of this formula, a measured one (COD 9008861) in space group P6_3mc."]}, "run_times": {"this_property": ["HSE06 single point with band energies (12 atoms, 63 k-points, bands at 4 k-points): 8 s on 16 vCPUs (AMD EPYC).", "r²SCAN single point with independent-particle optics, 2 runs (12 atoms, 250 k-points): 6 s (1 k-point for the optics, 22 empty bands) and 1.9 min (30 empty bands) on 4 vCPUs (AMD EPYC).", "Together these used 10 vCPU-minutes."]}}